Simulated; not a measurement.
{"formula": "Cu3Se2", "space_group": "R3m", "property": "optical response and colour of a metal", "method": {"name": "r²SCAN", "program": "dft", "known_error": "In our tests on 21 metals, its reflectance near 633 nm missed the measured one by 4 percentage points in the median, but by 19 to 28 in copper, TiN and AuAl₂, and in an earlier test by 38 in VN."}, "notes": ["The spectrum is that of independent particles, without local fields or spin–orbit coupling. The free electrons' damping isn't calculated, but taken as 0.1 eV. The transitions between bands are smeared by 0.1 eV, and their lifetimes, which would smooth peaks and dips, are left out.", "A reflectance is a flat surface's at normal incidence, and the colour is that of its mirror reflection in daylight. They and ε are means over polarisations. The film is free-standing and has that mean ε, and the sunlight is AM1.5G. The sphere is far smaller than the wavelength, and a value for a range is a mean over photon energy. The dip is the lowest clear local minimum from 390 to 750 nm, and its place is only rough.", "r²SCAN puts the filled d bands of Cu too high, so any transitions from them begin too low, in a true metal by some tenths of an eV.", "The lowest plasmon is taken as the first energy at which ε₁ rises through zero with an ε₂ under 2, or under 5 if that zero is sharp. The strongest peak of energy loss can lie far higher."], "caution": "The crystal's structure or ground state is in some doubt; see the notes after the results.", "values": {"unscreened_plasma_energy_of_free_electrons_eV": 3.84, "least_unscreened_plasma_energy_over_polarisations_eV": 3.7, "polarisation_of_plasmon_and_onset": "none, as they are those of the mean ε", "lowest_plasmon_eV": 1.63, "interband_onset_eV": null, "width_of_clear_window_above_plasmon_eV": 0.27, "reflectance_percent": {"450 nm": 21, "550 nm": 23, "633 nm": 15, "650 nm": 13}, "permittivity_at_633_nm": {"ε1": 4.8, "ε2": 1.6}, "dip_in_reflectance": {"wavelength_nm": 700, "reflectance_percent": 6}, "interband_ε2": {"0.5 eV": 20, "0.75 eV": 13, "1 eV": 4.5, "1.25 eV": 2.5, "1.5 eV": 1.3, "2 eV": 1.9, "3 eV": 3.5, "5 eV": 7.9}, "colour_CIELAB": {"L*": 54, "a*": -10, "b*": 0, "C*": 10}, "sunlight_absorbed_by_an_opaque_piece_percent": 58, "daylight_through_a_10_nm_film_percent": 65, "width_of_hyperbolic_range_eV": 0.0, "absorption_of_a_small_sphere_in_water_um2_per_um3": {"400 to 700 nm": 11, "700 to 1350 nm": 24}, "mean_interband_ε2_from_800_to_2500_nm": 7.8}, "structure": {"cell": {"a": 3.965, "c": 19.71}, "sites": [["Cu", "3a", 0, 0, 0], ["Cu", "3a", 0, 0, 0.2419], ["Cu", "3a", 0, 0, 0.4925], ["Se", "3a", 0, 0, 0.1199], ["Se", "3a", 0, 0, 0.6229]], "relaxed_in": "r²SCAN", "starting_structure": "a calculated one from the Alexandria database"}, "ground_state": {"method": "r²SCAN", "program": "dft", "energy_above_hull_meV_per_atom": 50, "magnetic_order": "none"}, "notes_on_the_results": {"notes": ["The free electrons' plasma energy is 3.84 eV (3.9 across c and 3.7 along c). With the transitions between bands, the lowest plasmon lies at 1.63 eV, where the mean ε₁ rises through zero and ε₂, with the free electrons' part, is 1.3. By axis, the lowest plasmons are: 1.67 eV across c and 1.57 eV along c.", "Up to 8 eV, the mean ε₂ of the transitions between bands has local peaks of 5.1 at 2.5 eV, 9.4 at 4.2 eV and 9.0 at 6.0 eV. It is already over 1 at 0.3 eV, the lowest energy that is looked at, so no onset is given. But it falls under 1 higher up. Counting only energies below 5 eV, it stays there longest from 1.61 eV, and that stretch ends at 1.90 eV. It stays under 1 from the plasmon up to 1.90 eV, which is a clear window of 0.27 eV.", "At 633 nm, depending on the polarisation, it reflects 14% across c and 19% along c, a contrast of 5 points.", "Between 0.5 and 5 eV, a small sphere of it in water absorbs with its most prominent peak at 1.40 eV, where its cross-section for each volume is 63 μm² per μm³ and ε is −2.8 + 1.5i for the polarisation that absorbs most. The sphere's plasmon needs ε₁ near −3.5 and a small ε₂.", "From 1.57 eV to 1.67 eV, ε₁ is negative for one polarisation and positive for another, and that is the widest of several such stretches. But to count as hyperbolic it has to be larger in size than ε₂ in both, and no such range is 0.05 eV wide. Within that stretch it comes nearest at 1.60 eV, where ε is −0.98 + 1.6i across c and 0.51 + 0.88i along c.", "The remaining notes are on the crystal's structure and ground state.", "The crystal lies 50 meV per atom above another structure of this formula, a measured one (COD 9009856) in space group P-42_1m."]}, "run_times": {"this_property": ["r²SCAN single point with independent-particle optics (5 atoms, 864 k-points, 72 bands, k·p interpolation between the k-points): 41 s on 4 vCPUs (AMD EPYC)."]}}